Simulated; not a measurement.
{"formula": "Ca2ZrSnO6", "space_group": "R3", "property": "second-order optical susceptibility", "method": {"name": "r²SCAN perturbation theory to third order, for the electrons at low frequency with the ions held", "program": "The DFT code, with our own scripts for the figures over directions", "known_error": "In our tests on 17 crystals with gaps over 1.5 eV in r²SCAN, a main entry was typically 15% from the one measured with infrared light and at worst 3 times it, in NaNO₂, and small entries were far rougher."}, "notes": ["The response has local fields but no excitons, and keeps r²SCAN's own gap, which is about 5.1 eV on its k-mesh, though a mesh can miss the band edges.", "d is half of χ⁽²⁾, in Voigt's notation with x along a and z along c. Symmetry, and Kleinman's at low frequency, gives the entries that aren't listed, and all change sign in the inverted crystal.", "A powder's d is Kurtz and Perry's root mean square over orientations, which ignores phase matching. The largest d is a size, without its sign.", "Miller's ratio is the powder's d over the cube of the mean linear susceptibility.", "Where a cation has a lone pair, as Pb, Bi and Sn can, r²SCAN can greatly overstate the polar distortion, as it did in PbTiO₃ and Sn₂P₂S₆.", "The values leave out spin–orbit coupling.", "The remaining notes are on the crystal's structure and ground state.", "The gap in r²SCAN is typically 20 to 30% too narrow, by our tests."], "values": {"powder_d_pm_per_V": 1.28, "largest_d_with_pump_and_harmonic_polarised_alike_pm_per_V": 2.39, "light_polarised_for_that_d": "along c", "d_pm_per_V": {"d33": -2.39, "d22": 1.12, "d11": -0.08, "d31": -0.01}, "refractive_indices_for_light_polarised": {"across c": 1.999, "along c": 1.971}, "miller_ratio_pm_per_V": 0.049}, "structure": {"cell": {"a": 5.631, "c": 14.148}, "sites": [["Ca", "3a", 0, 0, 0], ["Ca", "3a", 0, 0, 0.4991], ["Zr", "3a", 0, 0, 0.2274], ["Sn", "3a", 0, 0, 0.7259], ["O", "9b", 0.0771, 0.344, 0.799], ["O", "9b", 0.0805, 0.732, 0.3002]], "relaxed_in": "r²SCAN", "starting_structure": "a calculated one from the Alexandria database"}, "ground_state": {"method": "r²SCAN", "program": "dft", "energy_above_hull_meV_per_atom": 21, "magnetic_order": "none"}, "notes_on_the_results": {"notes": ["The remaining notes are on the crystal's structure and ground state.", "The crystal lies 21 meV per atom above another structure of this formula, one from our own calculations in space group P2_1/c."]}, "run_times": {"this_property": ["r²SCAN DFPT Raman tensors and χ⁽²⁾ with their ground state (10 atoms, 3×3×3 k-mesh, 5×5×5 k-mesh for the density and further k-points of its own for the field's response): 79 s on 16 vCPUs (Intel Xeon)."]}}